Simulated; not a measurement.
{"material": "amorphous In₆₄Sn₂₄Ga₁₂ oxide", "nominal_atomic_percent": {"Ga": 4.58, "In": 24.43, "O": 61.83, "Sn": 9.16}, "how_its_cells_were_made": "The learned potential PET-MAD-S 1.6 cooled 6 melts of about 101 atoms (starting temperature 3200 to 3900 K) at 71 to 230 K/ps, with its pressure corrected to DFT's, to 45% of their starting temperature, and then to 300 K in a few ps. VASP, in r²SCAN+rVV10 without spin, then relaxed each glass's atoms and volume at 0 K. Springs kept the hot anions from pairing. So fast a quench leaves more disorder than a real glass has, and the composition may really crystallise or unmix.", "cell": "Number 1 of 6. One cell's values scatter about the glass's.", "atoms_in_the_cell": {"Ga": 5, "In": 25, "O": 63, "Sn": 9}, "structure": {"method": "A learned potential's quench, last relaxed in r²SCAN+rVV10 by our DFT code.", "cubic_cell_side_angstrom": 11.015, "positions_angstrom": {"Ga": [[9.13, 5.32, 2.99], [3.49, 1.93, 4.35], [6.29, 0.86, 9.8], [10.09, 3.57, 8.76], [5.54, 7.6, 2.2]], "In": [[3.88, 0.9, 7.56], [6.78, 4.03, 0.84], [4.48, 10.13, 4.52], [1.06, 6.19, 2.76], [4.05, 6.69, 10.45], [0.61, 8.47, 10.75], [4.0, 3.72, 9.27], [0.74, 3.1, 3.57], [10.95, 8.33, 5.33], [9.65, 6.12, 10.9], [9.05, 7.53, 7.94], [6.77, 2.11, 4.14], [10.14, 0.56, 5.11], [9.19, 10.95, 8.94], [3.86, 9.93, 10.24], [5.79, 8.78, 7.36], [6.93, 2.73, 7.51], [6.5, 5.76, 8.48], [7.25, 8.55, 10.45], [6.84, 6.97, 4.86], [0.9, 1.12, 10.34], [3.62, 1.65, 1.13], [1.08, 6.29, 7.78], [1.16, 2.59, 6.88], [9.4, 4.45, 5.88]], "O": [[2.68, 8.32, 10.4], [7.25, 2.3, 10.75], [5.4, 4.34, 7.42], [7.6, 3.2, 5.67], [4.88, 0.44, 0.08], [3.05, 0.27, 3.47], [8.1, 0.61, 5.0], [7.48, 10.66, 10.74], [3.21, 5.45, 0.98], [8.47, 4.15, 8.07], [8.62, 10.56, 2.29], [10.74, 7.14, 9.21], [9.17, 8.23, 0.36], [10.07, 6.9, 2.76], [2.83, 2.77, 2.71], [10.23, 10.47, 7.0], [0.12, 4.41, 7.42], [5.94, 0.2, 3.36], [2.02, 0.25, 0.9], [0.12, 10.11, 9.52], [7.98, 6.6, 9.67], [10.98, 1.27, 3.02], [10.95, 1.92, 8.59], [10.57, 2.52, 5.53], [5.08, 3.12, 1.52], [4.97, 6.14, 5.28], [4.27, 8.27, 3.36], [0.59, 10.19, 4.56], [7.97, 9.18, 8.53], [2.66, 5.93, 6.45], [10.56, 4.74, 4.06], [0.69, 6.56, 0.62], [9.89, 1.03, 10.88], [4.85, 3.41, 4.36], [0.74, 4.28, 1.84], [5.13, 10.37, 8.56], [5.41, 8.18, 0.45], [5.71, 5.75, 2.27], [7.56, 0.99, 8.33], [1.24, 8.37, 7.08], [1.95, 0.62, 6.57], [10.66, 4.33, 10.3], [7.21, 7.03, 6.94], [7.84, 2.51, 2.38], [2.48, 0.1, 9.06], [4.63, 1.03, 5.61], [10.16, 6.68, 6.4], [2.29, 3.15, 5.14], [8.48, 5.11, 1.3], [2.88, 5.53, 3.75], [6.39, 9.08, 5.34], [5.21, 2.05, 8.79], [5.24, 7.44, 8.86], [2.42, 2.83, 10.61], [1.51, 7.67, 4.15], [5.48, 4.93, 10.22], [7.2, 8.19, 2.89], [2.49, 5.42, 9.38], [3.13, 3.1, 7.49], [8.06, 5.45, 4.44], [0.31, 9.27, 1.75], [3.87, 8.87, 6.11], [9.19, 8.97, 4.32]], "Sn": [[1.22, 10.77, 2.74], [1.11, 10.23, 7.7], [1.52, 4.68, 0.05], [8.31, 1.1, 1.02], [9.44, 8.69, 2.28], [4.12, 4.52, 2.58], [3.94, 4.43, 5.98], [3.3, 7.26, 4.97], [7.48, 10.07, 3.96]]}}, "density": {"method": "The volume that VASP's r²SCAN+rVV10 gave after the learned potential's quench.", "known_error": "It was 4% from the measured density (root mean square) in 45 oxide glasses and dense films.", "g_per_cm3": 6.58}, "thermal_conductivity": {"method": "Calculated by the harmonic theory of Allen and Feldman, in r²SCAN+rVV10 without spin, by our plane-wave PAW DFT code. That relaxed the cell's atoms again at its volume, to 0.003 eV/Å, and found its force constants by perturbation theory, at 500 eV and Γ. They were interpolated to 4×4×4 wavevectors, with the long-ranged forces of the Born charges. A mode's diffusivity sums its couplings to the others by the heat flux, and we gave that sum's delta function a Gaussian's standard deviation of 1 meV, which is four spacings of the lower half of the modes. The modes have Bose–Einstein statistics, and the structure is frozen at every temperature. Anharmonicity, the long free paths of sound waves, any electrons' heat and a film's interfaces are left out.", "known_error": "It usually reads low, and it failed its check on films. For about 55 bulk oxide glasses at room temperature, it gave a median 0.8 of the measured value, and 0.65 to 1.1 for eight in ten. About a quarter of those were measured as diffusivities, which we multiplied by our own heat capacities. For 19 oxide and nitride films the median was 0.8 too, but that range was 0.5 to 1.6, and it predicted the changes between one laboratory's films no better than assuming none. In–Zn and In–Ga–Zn oxides read 0.45 to 0.75, and no oxide of Hf or Zr could be checked. Other temperatures are nearly unchecked, and the cold values can be much lower still, as Si₃N₄'s was at 100 K.", "at_300_k_w_per_m_k": 0.754, "along_x_y_and_z_at_300_k_w_per_m_k": [0.763, 0.744, 0.757], "by_temperature_w_per_m_k": {"100 K": 0.418, "150 K": 0.551, "200 K": 0.644, "250 K": 0.709, "300 K": 0.754, "400 K": 0.81, "500 K": 0.84, "600 K": 0.858}}, "dielectric_response": {"method": "Perturbation theory in r²SCAN+rVV10 by our DFT code, on a shifted 2×2×2 mesh, with the ions' part from the harmonic modes at Γ. One soft mode can dominate that part in a cell.", "known_error": "These weren't themselves checked against measurements. In 356 oxide cells both constants were a median 2% above those of a method in VASP, whose static constant erred by about 25% against measured oxides. That one was 1.6 to 1.8 times too high for five of nine films with much La or Zr, and only 0.4 to 0.6 of the four highest measured constants, those of Nb₂O₅, SrTa₂O₆, LaLuO₃ and a bismuth borate.", "electronic_dielectric_constant": 4.28, "static_dielectric_constant": 15.0, "mean_born_charges_e": {"Ga": 2.92, "In": 3.3, "O": -2.11, "Sn": 3.95}}, "notes_on_the_results": {"remarks": ["1 of the 6 melts showed Bragg peaks at first, and ended amorphous only when cooled again, faster."]}, "run_times": ["r²SCAN+rVV10 relaxation, perturbation theory with a field and Allen–Feldman sums in our DFT code (102 atoms): 713 s on 16 vCPUs (AMD EPYC)."]}